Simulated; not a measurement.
{"formula": "C14H19CrNO2S2", "space_group": "P-1", "property": "refractive index and optical absorption", "method": {"name": "r²SCAN+rVV10 by independent particles, moved to HSE06's gap, without excitons, local fields, phonons or spin–orbit coupling", "program": "dft", "known_error": "In our tests on three crystals of molecules or rare-gas atoms the refractive index was 6 to 9% too high, partly because their relaxed cells are denser than the measured ones."}, "notes": ["The onsets rest on HSE06's gap, which is too narrow in such crystals, and leave out excitons, which lower a real edge and so take back much of that error, or reverse it. In our two tests, that gap lay 0.3 and 0.4 eV above the measured edge of absorption.", "Coordinates of k are in the reciprocal axes of the conventional cell.", "The remaining notes are on the crystal's structure and ground state.", "In a crystal of molecules, the gap in r²SCAN+rVV10 was typically 35 to 45% narrower than by G₀W₀ in our tests."], "structure": {"cell": {"a": 7.601, "b": 9.873, "c": 10.007, "alpha": 79.55, "beta": 82.88, "gamma": 82.6}, "sites": [["N", "2i", 0.124, 0.2505, 0.146], ["H", "2i", 0.0203, 0.0715, 0.1321], ["H", "2i", 0.039, 0.4862, 0.8739], ["H", "2i", 0.0648, 0.8421, 0.5871], ["H", "2i", 0.0427, 0.3308, 0.3208], ["H", "2i", 0.0859, 1.0007, 0.6375], ["H", "2i", 0.0812, 0.5699, 0.2417], ["H", "2i", 0.1278, 0.0482, 0.3655], ["H", "2i", 0.1901, 0.5369, 0.0824], ["H", "2i", 0.2011, 0.7311, 0.9435], ["H", "2i", 0.2357, 0.6893, 0.7767], ["H", "2i", 0.2484, 0.6796, 0.3554], ["H", "2i", 0.2964, 0.8473, 0.8067], ["H", "2i", 0.2766, 0.8435, 0.1086], ["H", "2i", 0.3227, 0.4014, 0.3617], ["H", "2i", 0.3545, 0.227, 0.3356], ["H", "2i", 0.4285, 0.3603, 0.2043], ["H", "2i", 0.4282, 0.7793, 0.522], ["H", "2i", 0.4283, -0.0058, 0.6217], ["H", "2i", 0.4753, 0.0433, 0.1223], ["Cr", "2i", 0.3934, 0.2426, 0.7424], ["C", "2i", 0.0078, 0.9125, 0.6575], ["C", "2i", 0.0136, 0.8461, 0.8066], ["C", "2i", 0.0906, 0.5024, 0.1654], ["C", "2i", 0.141, 0.3539, 0.2334], ["C", "2i", 0.1974, 0.7735, 0.8353], ["C", "2i", 0.2055, 0.2595, 0.644], ["C", "2i", 0.2121, 0.2486, 0.0227], ["C", "2i", 0.3235, 0.3341, 0.2863], ["C", "2i", 0.3209, 0.7691, 0.3274], ["C", "2i", 0.3339, 0.8566, 0.1983], ["C", "2i", 0.3625, 0.4234, 0.6645], ["C", "2i", 0.4157, 0.8228, 0.4163], ["C", "2i", 0.4388, 0.9624, 0.2055], ["C", "2i", 0.4911, 0.9418, 0.3401], ["O", "2i", 0.0872, 0.2759, 0.5774], ["O", "2i", 0.3348, 0.5371, 0.6092], ["S", "2i", 0.1722, 0.1446, 0.9121], ["S", "2i", 0.3772, 0.3473, 0.9442]], "relaxed_in": "r²SCAN+rVV10", "starting_structure": "a measured one from the Crystallography Open Database"}, "values": {"refractive_index_at_long_wavelengths": 1.84, "electronic_permittivity": 3.4, "refractive_index_at_589_nm": 1.9, "refractive_index_at_589_nm_by_polarisation": {"at 49° from a": 1.85, "at 38° from b": 1.88, "at 25° from c": 1.95}, "birefringence_at_long_wavelengths": 0.077, "birefringence_at_589_nm": 0.096, "abbe_number": 22, "onset_of_direct_absorption_at_1_per_μm_eV": 3.55, "onset_above_band_gap_eV": 0.05, "onset_of_direct_absorption_at_10_per_μm_eV": 4.0, "direct_absorption_at_589_nm_per_μm": 0, "efficiency_of_an_ideal_solar_cell_0.5_μm_thick_by_direct_absorption_percent": 0.7}, "ground_state": {"method": "r²SCAN+rVV10", "program": "dft", "energy_above_hull_meV_per_atom": 192, "magnetic_order": "none"}, "notes_on_the_results": {"notes": ["Every transition is moved up by 1.17 eV, which makes the least direct gap 3.53 eV, as in HSE06. The band gap in HSE06 is 3.50 eV, and without phonons nothing is absorbed between the two.", "The transition across r²SCAN+rVV10's least direct gap, at the zone-boundary point k = (0, 0, 0.5), is weak: its Kane energy 2|p|²/m is 0.02 eV, as a mean over polarisations. That is summed over the 2 transitions within about 0.03 eV of the lowest. The first transition at that point whose mean Kane energy is 1 eV or more lies 1.32 eV higher.", "Some polarisation reaches 1 per μm at 3.53 eV, and each has done so by 3.98 eV. But they don't all reach it at once until 4.70 eV.", "Up to 11 eV, the mean ε₂, smoothed by 0.1 eV, has 8 peaks, of which the lowest in energy and the most prominent are 1.5 at 4.1 eV, 4.7 at 5.6 eV, 3.7 at 6.9 eV and 3.2 at 8.6 eV.", "The remaining notes are on the crystal's structure and ground state.", "Its volume ends 5% smaller than in the measured structure from which it began. The calculation leaves out thermal and zero-point expansion."]}, "run_times": {"this_property": ["HSE06 single point with band energies (78 atoms, 12 k-points, bands at 6 k-points): 51 s on 32 vCPUs (Intel Xeon).", "r²SCAN+rVV10 single point with independent-particle optics (78 atoms, 36 k-points, 309 bands, k·p interpolation between the k-points): 2.9 min on 16 vCPUs (Intel Xeon).", "r²SCAN+rVV10 single point with independent-particle optics (78 atoms, 36 k-points, 1 k-point for the optics, 110 empty bands): 77 s on 16 vCPUs (Intel Xeon).", "Together these used 93 vCPU-minutes."]}}